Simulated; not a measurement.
{"formula": "Sr4N2Se", "space_group": "Cmcm", "property": "orbital make-up of the electronic states", "method": {"name": "r²SCAN, with Löwdin's projections of the states", "program": "our DFT code", "known_error": "In our tests on 61 crystals, our DFT code and VASP agreed within 0.05 eV on a centre and 1 point on a share nine times in ten, but another choice of orbitals often changes a share by 10 to 60% of itself, and typically moves a centre by 0.1 eV, or by 0.3 for an early metal's d and 0.7 for a metal's p."}, "notes": ["Our DFT code projects the states on free atoms' orbitals, made orthogonal by Löwdin's method, and our own script averages over energy, so counts and shares are approximate.", "A shell's centre is the mean energy of the middle 80% of its filled states, over all its element's atoms, and its marks are the means around their 10% and 90% points. Its count includes its share of the bonds, so a formally empty shell has one too.", "What a shell has below the lowest energy that is counted, as in the 2s bands of N, O and F, is left out, so its count can be short.", "Energies are from the valence-band top, and states are counted down to −12 eV. A shell may have gaps between its marks, so its centre is a mean and needn't be a level. Weight in a distant band can pull a mark far out, and the centre too.", "The shares of the highest filled and the lowest empty state are means over any states that are degenerate with them. Those within 0.3 eV can differ, since a flatter band nearby can outweigh that state.", "The empty d shell of Sr is projected on for the shares, and not for the counts.", "The d shell of Sr is wide enough to take in part of the neighbours' states, so its weight in the filled states can be too high.", "These states are calculated without spin–orbit coupling, which would split Se 4p."], "caution": "Some of these results are doubtful; see the notes after them.", "values": {"filled_shells": {"N 2p": {"electrons_per_atom": 4.8, "centre_eV": -0.65, "lower_mark_eV": -1.3, "upper_mark_eV": -0.3}, "Se 4p": {"electrons_per_atom": 5.4, "centre_eV": -2.95, "lower_mark_eV": -3.4, "upper_mark_eV": -1.9}}, "shares_within_0.3_eV_of_the_valence_band_top_percent": {"N 2p": 78, "Sr 4d": 16, "Se 4p": 1, "the rest": 5}, "shares_within_0.3_eV_of_the_conduction_band_bottom_percent": {"Sr 4d": 40, "N 2p": 9, "Se 4p": 5, "the rest": 47}, "shares_of_the_highest_filled_state_percent": {"N 2p": 83, "Sr 4d": 9, "Se 4p": 4, "the rest": 4}, "shares_of_the_lowest_empty_state_percent": {"Sr 4d": 33, "Se 4p": 4, "N 2p": 3, "the rest": 60}}, "structure": {"cell": {"a": 3.988, "b": 13.075, "c": 12.942}, "sites": [["Sr", "4a", 0, 0, 0], ["Sr", "4c", 0, 0.4362, 0.25], ["Sr", "8f", 0, 0.2651, 0.6028], ["N", "8f", 0, 0.3615, 0.0676], ["Se", "4c", 0, 0.1081, 0.25]], "relaxed_in": "r²SCAN", "starting_structure": "a calculated one from the Alexandria database"}, "ground_state": {"method": "r²SCAN", "program": "our DFT code", "energy_above_hull_meV_per_atom": 29, "magnetic_order": "none"}, "notes_on_the_results": {"notes": ["The rest of the states lies in shells that aren't named, such as most elements' outer s, or in no orbital, as between the atoms. At the conduction-band bottom it is so large that the named shells are a poor description. Most metals' empty p shells aren't projected on, so their neighbours' counts and shares take in part of that weight.", "The remaining notes are on the crystal's structure and ground state.", "At its size, the gap in r²SCAN is typically 20 to 40% too narrow, by our tests, and can be under half the real one."]}, "run_times": {"this_property": ["Our DFT code, r²SCAN single point with density of states, 2 runs (14 atoms, 192 k-points, 1,125-point k-mesh for the density of states): 57 to 60 s each on 16 vCPUs.", "Of these, the runs added for the analysis of the shells used 16 vCPU-minutes.", "Of these, the runs added for the analysis of the band edges used 15 vCPU-minutes."]}}